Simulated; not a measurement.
{"series": "The cleavage of AlB2-type crystals on (1 0 -1 0)", "what_changes": "the crystal", "about": "These values are gathered from the members' own records, and the series may have further members that aren't given here. A pair of members is compared in the methods that have both. The methods disagree on it if two put it in opposite orders, each by more than any stated margin, and it's otherwise too close to tell if one is within that margin. Signs are counted likewise. A percentage is null where the mean size is within the margin. Agreement between methods doesn't show that they're right.", "quantities": [{"quantity": "the lowest relaxed work of separation, in J/m²", "methods_and_checks": ["The work of separation is the energy to part the crystal at a cut, per unit area, and so is the sum of the two new faces' energies. The rigid one moves the two sides apart with no atom relaxed, and the traction is its slope with the opening. r²SCAN relaxed a member in VASP 6.6.1 (a patched build), and any other functional is a single point on its structures, strained to its own lattice but for HSE06 and r²SCAN+rVV10. The main method missed its check against published measurements, most of them taken from abstracts or at second hand: Griffith's toughness was off by 64% (1.3 MPa√m) at the median of 12 measured planes of metallic crystals, and too low in 9, as plastic flow adds to the real one, and the order was right in 60% of the pairs whose measurements differ by over 30%. The plane of lowest toughness was one that is seen to cleave most readily in 36 of 47 crystals."], "members": [{"member": "TiB2", "note": "r²SCAN gave the host's atoms at the faces moments of up to 0.36 μB, though the crystal isn't a magnet. It tends to overstate metals' magnetism.", "r2SCAN": 8.61, "PBEsol": 9.24, "RPBE": 7.77, "r2SCAN+rVV10": 9.22}, {"member": "ZrB2", "note": "r²SCAN gave the host's atoms at the faces moments of up to 0.18 μB, though the crystal isn't a magnet. It tends to overstate metals' magnetism. From either of two starts, a single point for PBEsol's value kept under half the moments of the state that it repeats, so it may be another magnetic state's. From either of two starts, a single point for RPBE's value kept under half the moments of the state that it repeats, so it may be another magnetic state's.", "r2SCAN": 7.34, "PBEsol": 7.89, "RPBE": 6.64, "r2SCAN+rVV10": 7.93}, {"member": "HfB2", "note": "From either of two starts, a single point for PBEsol's value kept under half the moments of the state that it repeats, so it may be another magnetic state's. r²SCAN gave the host's atoms at the faces moments of up to 0.37 μB, though the crystal isn't a magnet. It tends to overstate metals' magnetism.", "r2SCAN": 7.56, "PBEsol": 8.1, "RPBE": 6.75, "r2SCAN+rVV10": 8.18}], "agreement": {"margin": 0.03, "all methods": {"on_each_member's_sign": {"agree": 3, "disagree": 0}, "on_each_pair's_order": {"agree": 3, "disagree": 0}}, "PBEsol against r2SCAN": {"on_each_member's_sign": {"agree": 3, "disagree": 0}, "on_each_pair's_order": {"agree": 3, "disagree": 0}, "mean_difference": 0.573, "mean_absolute_difference_as_percent_of_the_mean_size": 7.3, "mean_absolute_difference_in_changes_between_members_as_percent_of_their_mean_size": 7.1}, "RPBE against r2SCAN": {"on_each_member's_sign": {"agree": 3, "disagree": 0}, "on_each_pair's_order": {"agree": 3, "disagree": 0}, "mean_difference": -0.783, "mean_absolute_difference_as_percent_of_the_mean_size": 10.0, "mean_absolute_difference_in_changes_between_members_as_percent_of_their_mean_size": 11.0}, "r2SCAN+rVV10 against r2SCAN": {"on_each_member's_sign": {"agree": 3, "disagree": 0}, "on_each_pair's_order": {"agree": 3, "disagree": 0}, "mean_difference": 0.607, "mean_absolute_difference_as_percent_of_the_mean_size": 7.7, "mean_absolute_difference_in_changes_between_members_as_percent_of_their_mean_size": 2.4}}}, {"quantity": "the rigid work of separation, in J/m²", "methods_and_checks": ["The work of separation is the energy to part the crystal at a cut, per unit area, and so is the sum of the two new faces' energies. The rigid one moves the two sides apart with no atom relaxed, and the traction is its slope with the opening. r²SCAN relaxed a member in VASP 6.6.1 (a patched build), and any other functional is a single point on its structures, strained to its own lattice but for HSE06 and r²SCAN+rVV10. The main method missed its check against published measurements, most of them taken from abstracts or at second hand: Griffith's toughness was off by 64% (1.3 MPa√m) at the median of 12 measured planes of metallic crystals, and too low in 9, as plastic flow adds to the real one, and the order was right in 60% of the pairs whose measurements differ by over 30%. The plane of lowest toughness was one that is seen to cleave most readily in 36 of 47 crystals."], "members": [{"member": "TiB2", "note": "r²SCAN gave the host's atoms at the faces moments of up to 0.36 μB, though the crystal isn't a magnet. It tends to overstate metals' magnetism.", "r2SCAN": 10.38, "PBEsol": 10.78, "RPBE": 9.39, "r2SCAN+rVV10": 10.93}, {"member": "ZrB2", "note": "r²SCAN gave the host's atoms at the faces moments of up to 0.18 μB, though the crystal isn't a magnet. It tends to overstate metals' magnetism. From either of two starts, a single point for PBEsol's value kept under half the moments of the state that it repeats, so it may be another magnetic state's. From either of two starts, a single point for RPBE's value kept under half the moments of the state that it repeats, so it may be another magnetic state's.", "r2SCAN": 9.04, "PBEsol": 9.44, "RPBE": 8.25, "r2SCAN+rVV10": 9.57}, {"member": "HfB2", "note": "From either of two starts, a single point for PBEsol's value kept under half the moments of the state that it repeats, so it may be another magnetic state's. r²SCAN gave the host's atoms at the faces moments of up to 0.37 μB, though the crystal isn't a magnet. It tends to overstate metals' magnetism.", "r2SCAN": 9.6, "PBEsol": 9.9, "RPBE": 8.61, "r2SCAN+rVV10": 10.15}], "agreement": {"margin": 0.03, "all methods": {"on_each_member's_sign": {"agree": 3, "disagree": 0}, "on_each_pair's_order": {"agree": 3, "disagree": 0}}, "PBEsol against r2SCAN": {"on_each_member's_sign": {"agree": 3, "disagree": 0}, "on_each_pair's_order": {"agree": 3, "disagree": 0}, "mean_difference": 0.367, "mean_absolute_difference_as_percent_of_the_mean_size": 3.8, "mean_absolute_difference_in_changes_between_members_as_percent_of_their_mean_size": 7.5}, "RPBE against r2SCAN": {"on_each_member's_sign": {"agree": 3, "disagree": 0}, "on_each_pair's_order": {"agree": 3, "disagree": 0}, "mean_difference": -0.923, "mean_absolute_difference_as_percent_of_the_mean_size": 9.5, "mean_absolute_difference_in_changes_between_members_as_percent_of_their_mean_size": 14.9}, "r2SCAN+rVV10 against r2SCAN": {"on_each_member's_sign": {"agree": 3, "disagree": 0}, "on_each_pair's_order": {"agree": 3, "disagree": 0}, "mean_difference": 0.543, "mean_absolute_difference_as_percent_of_the_mean_size": 5.6, "mean_absolute_difference_in_changes_between_members_as_percent_of_their_mean_size": 1.5}}}, {"quantity": "the peak of the rigid traction, in GPa", "methods_and_checks": ["The work of separation is the energy to part the crystal at a cut, per unit area, and so is the sum of the two new faces' energies. The rigid one moves the two sides apart with no atom relaxed, and the traction is its slope with the opening. r²SCAN relaxed a member in VASP 6.6.1 (a patched build), and any other functional is a single point on its structures, strained to its own lattice but for HSE06 and r²SCAN+rVV10. The main method missed its check against published measurements, most of them taken from abstracts or at second hand: Griffith's toughness was off by 64% (1.3 MPa√m) at the median of 12 measured planes of metallic crystals, and too low in 9, as plastic flow adds to the real one, and the order was right in 60% of the pairs whose measurements differ by over 30%. The plane of lowest toughness was one that is seen to cleave most readily in 36 of 47 crystals."], "members": [{"member": "TiB2", "note": "r²SCAN gave the host's atoms at the faces moments of up to 0.36 μB, though the crystal isn't a magnet. It tends to overstate metals' magnetism.", "r2SCAN": 67.4, "PBEsol": 70.0, "RPBE": 62.5, "r2SCAN+rVV10": 68.5}, {"member": "ZrB2", "note": "r²SCAN gave the host's atoms at the faces moments of up to 0.18 μB, though the crystal isn't a magnet. It tends to overstate metals' magnetism. From either of two starts, a single point for PBEsol's value kept under half the moments of the state that it repeats, so it may be another magnetic state's. From either of two starts, a single point for RPBE's value kept under half the moments of the state that it repeats, so it may be another magnetic state's.", "r2SCAN": 54.0, "PBEsol": 56.8, "RPBE": 50.8, "r2SCAN+rVV10": 55.1}, {"member": "HfB2", "note": "From either of two starts, a single point for PBEsol's value kept under half the moments of the state that it repeats, so it may be another magnetic state's. r²SCAN gave the host's atoms at the faces moments of up to 0.37 μB, though the crystal isn't a magnet. It tends to overstate metals' magnetism.", "r2SCAN": 58.9, "PBEsol": 60.7, "RPBE": 54.1, "r2SCAN+rVV10": 60.1}], "agreement": {"margin": 0.3, "all methods": {"on_each_member's_sign": {"agree": 3, "disagree": 0}, "on_each_pair's_order": {"agree": 3, "disagree": 0}}, "PBEsol against r2SCAN": {"on_each_member's_sign": {"agree": 3, "disagree": 0}, "on_each_pair's_order": {"agree": 3, "disagree": 0}, "mean_difference": 2.4, "mean_absolute_difference_as_percent_of_the_mean_size": 4.0, "mean_absolute_difference_in_changes_between_members_as_percent_of_their_mean_size": 7.5}, "RPBE against r2SCAN": {"on_each_member's_sign": {"agree": 3, "disagree": 0}, "on_each_pair's_order": {"agree": 3, "disagree": 0}, "mean_difference": -4.3, "mean_absolute_difference_as_percent_of_the_mean_size": 7.2, "mean_absolute_difference_in_changes_between_members_as_percent_of_their_mean_size": 12.7}, "r2SCAN+rVV10 against r2SCAN": {"on_each_member's_sign": {"agree": 3, "disagree": 0}, "on_each_pair's_order": {"agree": 3, "disagree": 0}, "mean_difference": 1.13, "mean_absolute_difference_as_percent_of_the_mean_size": 1.9, "mean_absolute_difference_in_changes_between_members_as_percent_of_their_mean_size": 0.7}}}, {"quantity": "Griffith's toughness at its least, in MPa√m", "methods_and_checks": ["The work of separation is the energy to part the crystal at a cut, per unit area, and so is the sum of the two new faces' energies. The rigid one moves the two sides apart with no atom relaxed, and the traction is its slope with the opening. r²SCAN relaxed a member in VASP 6.6.1 (a patched build), and any other functional is a single point on its structures, strained to its own lattice but for HSE06 and r²SCAN+rVV10. The main method missed its check against published measurements, most of them taken from abstracts or at second hand: Griffith's toughness was off by 64% (1.3 MPa√m) at the median of 12 measured planes of metallic crystals, and too low in 9, as plastic flow adds to the real one, and the order was right in 60% of the pairs whose measurements differ by over 30%. The plane of lowest toughness was one that is seen to cleave most readily in 36 of 47 crystals."], "members": [{"member": "TiB2", "note": "r²SCAN gave the host's atoms at the faces moments of up to 0.36 μB, though the crystal isn't a magnet. It tends to overstate metals' magnetism.", "r2SCAN": 2.31}, {"member": "ZrB2", "note": "r²SCAN gave the host's atoms at the faces moments of up to 0.18 μB, though the crystal isn't a magnet. It tends to overstate metals' magnetism. From either of two starts, a single point for PBEsol's value kept under half the moments of the state that it repeats, so it may be another magnetic state's. From either of two starts, a single point for RPBE's value kept under half the moments of the state that it repeats, so it may be another magnetic state's.", "r2SCAN": 2.01}, {"member": "HfB2", "note": "From either of two starts, a single point for PBEsol's value kept under half the moments of the state that it repeats, so it may be another magnetic state's. r²SCAN gave the host's atoms at the faces moments of up to 0.37 μB, though the crystal isn't a magnet. It tends to overstate metals' magnetism.", "r2SCAN": 2.12}]}]}